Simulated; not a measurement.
{"formula": "Ba2HfSe3S", "space_group": "Immm", "property": "phonon spectrum", "method": {"name": "harmonic phonons by finite displacements in r²SCAN+rVV10", "program": "Our DFT code for the forces and phonopy 4.13 for the interpolation, with our own scripts for the force constants and sums", "known_error": "In our tests of r²SCAN, 11 of 136 crystals with a measured structure had an imaginary mode, and in 7 crystals whose lowest mode was at 20i to 73i cm⁻¹, VASP's lay within 9 cm⁻¹ of it."}, "notes": ["The LO–TO splitting is from Born charges and ε∞ found by perturbation theory in our DFT code with r²SCAN.", "The optical frequencies at Γ are without the shift of the longitudinal modes.", "The zone's boundary is listed only where a wave doubles the cell.", "The dispersion's lines are in the reciprocal axes of the conventional cell, and run from Γ up to the wave that doubles the primitive cell. A point with * is interpolated, which is least sure for the lowest branches, and can make a real mode imaginary. At ζ = 0 the longitudinal modes have their shift for that direction. On a superlattice under 10 Å across, a low mode with * can be off by half or more, as one was in our test of HfVGe. Here the interpolation may well make the lowest modes too soft.", "A negative frequency is an imaginary one.", "Wavevectors q are in the reciprocal axes of the conventional cell.", "The values leave out spin–orbit coupling."], "caution": "Some of these results are doubtful; see the notes after them.", "structure": {"cell": {"a": 4.93, "b": 5.135, "c": 16.386}, "sites": [["Ba", "4i", 0, 0, 0.3592], ["Hf", "2a", 0, 0, 0], ["Se", "2d", 0.5, 0, 0.5], ["Se", "4i", 0, 0, 0.1641], ["S", "2b", 0, 0.5, 0.5]], "relaxed_in": "r²SCAN+rVV10", "starting_structure": "a calculated one from the Alexandria database"}, "values": {"has_imaginary_modes": true, "most_imaginary_frequency_cm-1": -11, "most_imaginary_at": "q = (1/2, 1/2, 1/2)", "highest_frequency_cm-1": 435, "optical_frequencies_at_gamma_cm-1": [51, 52, 58, 63, 64, 64, 86, 87, 92, 99, 104, 107, 110, 131, 184, 192, 253, 344], "highest_longitudinal_frequency_at_gamma_cm-1": 412, "frequencies_at_zone_boundary_cm-1": {"q = (1/2, 1/2, 0)": [-2, 30, 44, 55, 57, 64, 71, 76, 80, 88, 93, 103, 126, 164, 167, 170, 173, 179, 182, 244, 415], "q = (0, 0, 1)": [24, 26, 46, 53, 59, 60, 63, 70, 71, 75, 81, 81, 92, 99, 104, 113, 174, 202, 211, 253, 344], "q = (0, 1/2, 1/2)": [39, 49, 49, 54, 64, 67, 71, 75, 86, 88, 91, 102, 117, 133, 140, 147, 176, 181, 194, 275, 349], "q = (1/2, 0, 1/2)": [44, 48, 49, 52, 52, 72, 74, 78, 87, 87, 100, 101, 106, 123, 157, 167, 173, 178, 180, 246, 435]}, "dispersion_cm-1": {"(ζ, 0, 0)": {"ζ = 0": [0, 0, 0, 51, 52, 58, 63, 64, 82, 86, 87, 93, 104, 107, 110, 131, 144, 184, 192, 253, 412], "ζ = 1/4*": [29, 31, 51, 56, 61, 65, 69, 69, 80, 88, 91, 102, 108, 122, 131, 147, 150, 181, 185, 250, 425], "ζ = 1/2*": [44, 48, 50, 51, 53, 71, 74, 77, 86, 87, 98, 101, 114, 119, 157, 167, 172, 178, 181, 246, 435], "ζ = 3/4*": [40, 47, 47, 56, 61, 62, 68, 74, 77, 84, 91, 92, 111, 114, 129, 130, 171, 185, 189, 250, 406], "ζ = 1": [24, 26, 46, 53, 59, 60, 63, 70, 71, 75, 81, 81, 92, 99, 104, 113, 174, 202, 211, 253, 344]}, "(0, ζ, 0)": {"ζ = 0": [0, 0, 0, 51, 52, 60, 64, 64, 72, 86, 87, 93, 99, 107, 110, 131, 171, 184, 192, 286, 344], "ζ = 1/4*": [28, 32, 48, 55, 55, 64, 67, 70, 81, 86, 101, 102, 108, 113, 121, 135, 177, 183, 186, 283, 347], "ζ = 1/2*": [39, 48, 49, 54, 63, 66, 71, 74, 85, 86, 100, 101, 117, 129, 141, 148, 173, 184, 193, 275, 349], "ζ = 3/4*": [38, 39, 56, 56, 61, 62, 71, 71, 78, 83, 88, 90, 108, 109, 121, 144, 165, 191, 193, 275, 347], "ζ = 1": [24, 26, 46, 53, 59, 60, 63, 70, 71, 75, 81, 81, 92, 99, 104, 113, 174, 202, 211, 253, 344]}, "(0, 0, ζ)": {"ζ = 0": [0, 0, 0, 51, 52, 58, 63, 64, 64, 86, 87, 93, 99, 104, 107, 113, 170, 192, 223, 253, 344], "ζ = 1/4*": [9, 9, 22, 51, 52, 58, 63, 63, 65, 85, 87, 87, 99, 104, 109, 112, 171, 192, 222, 253, 344], "ζ = 1/2*": [17, 18, 43, 49, 52, 58, 62, 66, 66, 78, 84, 85, 99, 104, 107, 112, 172, 195, 219, 253, 344], "ζ = 3/4*": [22, 24, 47, 53, 59, 59, 61, 69, 69, 71, 82, 83, 99, 99, 103, 113, 173, 199, 214, 253, 344], "ζ = 1": [24, 26, 46, 53, 59, 60, 63, 70, 71, 75, 81, 81, 92, 99, 104, 113, 174, 202, 211, 253, 344]}}, "density_of_states": {"bin_width_cm-1": 25, "percent_of_modes": [1, 11, 24, 18, 12, 6, 10, 9, 0, 2, 2, 0, 0, 0, 1, 1, 2, 1], "percent_imaginary": "<0.1"}, "mean_frequency_cm-1": null, "zero_point_energy_meV_per_atom": null, "vibrational_entropy_J_per_K_mol_atoms": null, "isochoric_heat_capacity_J_per_K_mol_atoms": null}, "ground_state": {"method": "r²SCAN+rVV10", "program": "our DFT code", "energy_above_hull_meV_per_atom": 24, "magnetic_order": "none"}, "notes_on_the_results": {"notes": ["The force constants are from frozen waves at 5 distinct wavevectors, on a superlattice that is at least 9 Å across. One more wave was calculated, where the interpolation was imaginary.", "There are imaginary modes at 2 of the 6 wavevectors that were calculated. The lowest calculated mode is 11i cm⁻¹ at q = (1/2, 1/2, 1/2). It has 60% of its kinetic energy on Se, 27% on S and 11% on Ba. So the crystal would probably distort at 0 K, unless zero-point motion prevents it. Heat can make such a structure stable, which harmonic phonons can't show.", "The sums over the modes don't count as values, since they need every mode to be real. With every imaginary mode taken as a real one of the same size, the sums over the zone give a mean frequency of 121 cm⁻¹, a zero-point energy of 22.5 meV per atom, and at 298 K an entropy of 43.7 and a heat capacity of 24.0 J/(K·mol of atoms). The lowest gap in the spectrum runs from 223 to 244 cm⁻¹.", "The remaining notes are on the crystal's structure and ground state.", "At its size, the gap in r²SCAN+rVV10 is typically 20 to 40% too narrow, by our tests, and can be under half the real one."]}, "run_times": {"this_property": ["Our DFT code, r²SCAN+rVV10 single point (7 atoms, 288 k-points): 27 s on 4 vCPUs (AMD EPYC).", "Our DFT code, r²SCAN+rVV10 single point, 40 runs: from 15 s (7 atoms, 288 k-points) to 61 s (14 atoms, 144 k-points) on 16 vCPUs, summing to 20 min.", "Our DFT code, r²SCAN DFPT permittivity and Born charges with their ground state (7 atoms, 144 k-points, 576-point k-mesh for the density and further k-points of its own for the field's response): 47 s on 16 vCPUs (AMD EPYC).", "phonopy, phonon spectrum and thermal properties from given force constants (7 atoms): 3 s on 4 vCPUs (AMD EPYC).", "phonopy, phonon density of states from given force constants (7 atoms): 2 s on 4 vCPUs (AMD EPYC).", "phonopy, phonon dispersion from given force constants (7 atoms): 2 s on 4 vCPUs (AMD EPYC).", "Together these used 5.7 vCPU-hours."]}}